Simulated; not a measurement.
{"formula": "K2Pb2Ge2O7", "space_group": "P-3", "property": "Seebeck coefficient against doping and temperature", "of": {"carriers": "electrons"}, "method": {"name": "Boltzmann equation at a constant relaxation time, on r²SCAN's bands with spin–orbit coupling", "program": "The DFT code and BoltzTraP2 26.3.1", "known_error": "In our only tests with gaps over 1 eV in r²SCAN, on three oxides and TiCoSb, whose gaps reach 2.2 eV, it fell short of all 14 measured coefficients, typically by a third."}, "notes": ["BoltzTraP2 interpolated the bands from 197 k-points that symmetry leaves distinct, and misses further points near the edges by about 1 meV.", "Each mass is that of one parabolic band with as many electrons and the same conductivity or Seebeck coefficient.", "The values without an axis are for grains of all orientations side by side.", "While one sign of carrier conducts, the coefficient depends on how the relaxation time changes with energy, and not on its length. The second set of values has scattering in proportion to the density of states, which in doped crystals missed measurements by more, nearly always falling short, and sometimes had the wrong sign.", "Doping only moves the Fermi level in the static crystal's bands, which is crude at 10²¹ per cm³. Phonon drag and polarons are left out, and whether the crystal can be so doped or so heated isn't calculated.", "The remaining notes are on the crystal's structure and ground state.", "The gap in r²SCAN is typically 20 to 30% too narrow, by our tests."], "values": {"net_doping_per_cm3": [1e+18, 1e+19, 1e+20, 1e+21], "seebeck_coefficient_microvolt_per_K": {"300 K": [-495, -299, -126, -44], "600 K": [-592, -395, -208, -83], "900 K": [-657, -459, -267, -113]}, "seebeck_coefficient_with_scattering_by_density_of_states_microvolt_per_K": {"300 K": [-440, -247, -85, 13], "600 K": [-529, -332, -146, -4], "900 K": [-582, -384, -192, -32]}, "seebeck_coefficient_by_axis_microvolt_per_K": {"a": {"300 K": [-496, -301, -128, -47], "600 K": [-596, -399, -212, -86], "900 K": [-662, -464, -272, -116]}, "c": {"300 K": [-489, -293, -118, -26], "600 K": [-575, -377, -188, -62], "900 K": [-631, -433, -240, -87]}}, "conductivity_over_relaxation_time_1e18_per_ohm_m_s": {"300 K": [0.045, 0.45, 4.3, 32], "600 K": [0.041, 0.41, 4.0, 30], "900 K": [0.036, 0.36, 3.5, 27]}, "conductivity_over_relaxation_time_by_axis_1e18_per_ohm_m_s": {"a": {"300 K": [0.055, 0.55, 5.3, 43], "600 K": [0.051, 0.51, 5.0, 40], "900 K": [0.046, 0.45, 4.4, 35]}, "c": {"300 K": [0.025, 0.25, 2.3, 11], "600 K": [0.021, 0.21, 2.0, 11], "900 K": [0.017, 0.17, 1.6, 9.6]}}, "fermi_level_above_the_conduction_band_bottom_eV": {"300 K": [-0.08, -0.02, 0.07, 0.28], "600 K": [-0.23, -0.1, 0.03, 0.26], "900 K": [-0.4, -0.22, -0.03, 0.23]}, "conductivity_mass_in_electron_masses": {"300 K": [0.62, 0.63, 0.65, 0.87], "600 K": [0.68, 0.68, 0.71, 0.94], "900 K": [0.78, 0.79, 0.81, 1.1]}, "seebeck_mass_in_electron_masses": {"300 K": [1.0, 1.0, 1.0, 1.5], "600 K": [1.1, 1.1, 1.1, 1.5], "900 K": [1.2, 1.2, 1.2, 1.4]}, "highest_power_factor_over_relaxation_time_1e10_W_per_m_K2_s": {"300 K": 6.9, "600 K": 21, "900 K": 36}, "doping_at_that_power_factor_per_cm3": {"300 K": 9e+19, "600 K": 9e+20, "900 K": 6e+20}, "seebeck_coefficient_at_that_power_factor_microvolt_per_K": {"300 K": -131, "600 K": -87, "900 K": -141}, "with_a_coefficient_of_at_least_100_microvolt_per_K": {"highest_power_factor_over_relaxation_time_1e10_W_per_m_K2_s": {"600 K": 21}, "doping_at_that_power_factor_per_cm3": {"600 K": 6e+20}, "seebeck_coefficient_at_that_power_factor_microvolt_per_K": {"600 K": -101}}, "gap_of_these_bands_eV": 3.42}, "structure": {"cell": {"a": 5.786, "c": 7.911}, "sites": [["K", "2d", "1/3", "2/3", 0.4241], ["Pb", "2d", "1/3", "2/3", 0.8816], ["Ge", "2c", 0, 0, 0.2255], ["O", "1a", 0, 0, 0], ["O", "6g", 0.1156, 0.3274, 0.708]], "relaxed_in": "r²SCAN", "starting_structure": "a calculated one from the Materials Project"}, "ground_state": {"method": "r²SCAN", "program": "dft", "energy_above_hull_meV_per_atom": 0, "magnetic_order": "none"}, "notes_on_the_results": {"notes": ["The bands have a gap of 3.42 eV, against a gap of 3.51 eV without spin–orbit coupling.", "Within 0.3 eV of their bottom, the conduction bands have minima at a point near k = (0.67, −0.33, 0.08) (2 valleys). Here k is in the reciprocal axes of the conventional cell. Valleys with a barrier of under 15 meV between them count as one.", "The highest power factor is sought among the dopings of 10¹⁷ to 10²¹ per cm³ that give the coefficient the carriers' own sign, and leave the Fermi level within 0.5 eV of the gap. At 600 K its coefficient is under 100 μV/K in size, so the carriers' own conduction of heat would leave a poor thermoelectric."]}, "run_times": {"this_property": ["r²SCAN+SOC single point with band energies, 3 runs (13 atoms, 48 k-points): from 8 s (bands at 38 k-points) to 26 s (bands at 142 k-points) on 16 vCPUs (AMD EPYC), summing to 44 s.", "BoltzTraP2, band interpolation and Boltzmann transport (13 atoms, 12 bands, 197 irreducible k-points): 8 s on 4 vCPUs (AMD EPYC).", "BoltzTraP2, band interpolation and search for valleys (13 atoms, 12 bands, 197 irreducible k-points): 3 s on 4 vCPUs (AMD EPYC).", "Together these used 12 vCPU-minutes."]}}